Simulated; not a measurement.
{"formula": "Sc11Pd4Ag9", "space_group": "Cmmm", "property": "relaxed structure and formation energy", "method": {"name": "r²SCAN", "program": "dft", "known_error": "On alloys and other crystals with few anions or none in our tests, it missed measured formation enthalpies by 0.05 eV per atom and volumes by 1.5% on average. Its competing phases and elements may have used any of our builds. Put on one zero, their energies agreed within 0.13 meV per atom in nine of ten, but about one magnetic run in fifty ended in another state."}, "notes": ["A learned potential took the relaxation's first steps, and DFT finished it. No distortion of lower symmetry was looked for, except any that an order of spins or orbitals brings, so the crystal may be unstable against one.", "The hull is built from a list of measured and predicted phases of these elements, in the same method. Most of those were relaxed by a learned potential and then loosely by DFT, which in a few left the potential's cell as it was.", "In our tests the cohesive energies of 22 transition metals missed by 0.4 eV per atom on average, and a compound carries its elements' errors in proportion.", "The states at the Fermi level are averaged over about 0.1 eV.", "A label such as Sc1 counts that element's sites, in the structure's order.", "The formation energy is relative to hcp Sc (ferromagnetic in r²SCAN, unlike the real metal; the moments lower that metal by about 40 meV per Sc atom), fcc Pd (ferromagnetic in r²SCAN, unlike the real metal; the moments lower that metal by about 10 meV per Pd atom) and fcc Ag.", "Our list of phases has no other structure of this formula, so none was compared."], "values": {"formation_energy_eV_per_atom": -0.454, "energy_above_hull_meV_per_atom": 33, "cohesive_energy_eV_per_atom": 4.06, "band_gap_eV": 0.0, "states_at_fermi_level_per_eV_per_atom": 0.7, "unenhanced_sommerfeld_coefficient_mJ_per_K2_per_mol_of_atoms": 1.64, "density_g_per_cm3": 6.8, "volume_Å3_per_atom": 19.25, "magnetic_order": "none", "dimensions_of_bonding": 3, "is_polar": false, "nearest_neighbours_Å": {"Sc–Pd": 2.68, "Pd–Ag": 2.85, "Sc–Ag": 2.9}, "neighbours": {"Sc1": "8 Ag at 2.90 Å and 4 Sc (2 at 3.32 and 2 at 3.40 Å)", "Sc2 and Sc4": "4 Pd at 2.75 to 2.76 Å, 6 Ag at 3.05 to 3.41 Å and 4 Sc at 3.32 to 3.58 Å", "Sc3": "8 Ag (4 at 2.94 and 4 at 3.05 Å) and 5 Sc (2 at 3.29, 2 at 3.32 and 1 at 3.40 Å)", "Sc5": "2 Pd at 2.68 Å (76° apart), 6 Ag (2 at 2.96, 2 at 2.97 and 2 at 3.05 Å) and 6 Sc at 3.23 to 3.58 Å", "Pd": "6 Sc (2 at 2.68, 2 at 2.75 and 2 at 2.76 Å) and 3 Ag (1 at 2.85, 1 at 2.98 and 1 at 3.00 Å)", "Ag1": "4 Pd at 2.85 Å, 8 Sc (4 at 3.27 and 4 at 3.41 Å) and 2 Ag at 3.32 Å", "Ag2 and Ag3": "8 Sc at 2.90 to 3.06 Å, 3 Ag at 2.97 to 3.32 Å and 1 Pd at 2.98 to 3.00 Å"}, "shortest_distances_of_other_pairs_Å": {"Pd–Pd": 3.32}, "lowest_mixture_of_other_formulas": [{"formula": "Sc3Pd2Ag", "space_group": "P4/mmm", "share_of_atoms": 0.5, "formation_energy_eV_per_atom": -0.695, "structure_is_by_analogy": true}, {"formula": "ScAg2", "space_group": "I4/mmm", "share_of_atoms": 0.25, "formation_energy_eV_per_atom": -0.292, "structure_is_from": "the Materials Project"}, {"formula": "ScAg", "space_group": "Pm-3m", "share_of_atoms": 0.25, "formation_energy_eV_per_atom": -0.266, "structure_is_from": "the Materials Project"}], "energy_above_that_mixture_meV_per_atom": 33}, "structure": {"cell": {"a": 13.605, "b": 20.452, "c": 3.32}, "sites": [["Sc", "2a", 0, 0, 0], ["Sc", "4g", 0.2813, 0, 0], ["Sc", "4i", 0, 0.166, 0], ["Sc", "4i", 0, 0.362, 0], ["Sc", "8p", 0.2419, 0.1711, 0], ["Pd", "8q", 0.1502, 0.403, 0.5], ["Ag", "2c", 0.5, 0, 0.5], ["Ag", "8q", 0.1092, 0.2599, 0.5], ["Ag", "8q", 0.1316, 0.0767, 0.5]], "relaxed_in": "r²SCAN", "before_relaxation": {"source": "a calculated one from the Alexandria database", "space_group": "Cmmm", "cell": {"a": 13.664, "b": 20.538, "c": 3.357}, "sites": [["Sc", "2a", 0, 0, 0], ["Sc", "4g", 0.2815, 0, 0], ["Sc", "4i", 0, 0.166, 0], ["Sc", "4i", 0, 0.3619, 0], ["Sc", "8p", 0.2417, 0.1716, 0], ["Pd", "8q", 0.1506, 0.4026, 0.5], ["Ag", "2c", 0.5, 0, 0.5], ["Ag", "8q", 0.1099, 0.2595, 0.5], ["Ag", "8q", 0.1306, 0.0771, 0.5]]}}, "notes_on_the_results": {"notes": ["No lower state came from starting with parallel or opposed spins."]}, "run_times": {"relaxation_and_ground_state": ["The learned potential PET-MAD, first guess at the structure, which DFT may not use (24 atoms): 14 s on 4 vCPUs (AMD EPYC).", "r²SCAN single point, 3 runs (24 atoms): from 48 s (72 k-points, light settings) to 75 s (24 k-points, spin-polarised) on 4 vCPUs (Intel Xeon), summing to 3.1 min.", "r²SCAN single point, 12 runs: from 19 s (24 atoms, 72 k-points, spin-polarised, light settings) to 47 s (48 atoms, 40 k-points, spin-polarised, light settings) on 16 vCPUs (Intel Xeon), summing to 5.3 min.", "r²SCAN relaxation, 2 runs (24 atoms): 49 s (99 k-points, 5 steps) and 54 s (192 k-points, 4 steps) on 16 vCPUs (Intel Xeon).", "r²SCAN single point with band energies (24 atoms, 108 k-points, bands at 111 k-points): 40 s on 16 vCPUs (Intel Xeon).", "Together these used 2.3 vCPU-hours."]}}